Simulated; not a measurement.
{"formula": "La2RuAuN", "space_group": "P4/mmm", "property": "plasma frequency and Fermi velocity", "method": {"name": "r²SCAN", "program": "The DFT code and BoltzTraP2 26.3.1", "known_error": "In our tests on 28 metals, its plasma frequencies missed the measured ones by 13% in the median and were mostly too high, most of all in the magnets Fe and FeSn, at 1.7 and 2.6 times the measured."}, "notes": ["BoltzTraP2 interpolated the bands from 468 irreducible k-points. The sums over the Fermi surface are at 300 K, without spin–orbit coupling. The plasma frequency is Drude's, unscreened. All electrons are taken to have one mean free path λ, which isn't calculated. Correlations that make electrons heavier are left out."], "structure": {"cell": {"a": 5.275, "c": 3.838}, "sites": [["La", "2e", 0, 0.5, 0.5], ["Ru", "1a", 0, 0, 0], ["Au", "1c", 0.5, 0.5, 0], ["N", "1b", 0, 0, 0.5]], "relaxed_in": "r²SCAN", "starting_structure": "a calculated one from the Alexandria database"}, "values": {"plasma_frequency_eV": 4.34, "rms_fermi_velocity_1e5_m_per_s": 6.32, "resistivity_times_mean_free_path_1e-16_ohm_m2": 17.1, "lowest_plasma_frequency_eV": 4.31, "highest_plasma_frequency_eV": 4.42, "resistivity_times_mean_free_path_along_best_axis_1e-16_ohm_m2": 17.0, "resistivity_times_mean_free_path_along_worst_axis_1e-16_ohm_m2": 17.4}, "ground_state": {"method": "r²SCAN", "program": "dft", "energy_above_hull_meV_per_atom": 70, "magnetic_order": "none"}, "notes_on_the_results": {"notes": ["The plasma frequency is 4.31 eV in the ab plane and 4.42 along c, with a root mean square of 4.34. On their own k-mesh, these sums have 0.39 states per eV and atom at the Fermi level.", "The resistivity times λ is 17.0 × 10⁻¹⁶ Ω m² in the ab plane and 17.4 along c, with a harmonic mean of 17.1."]}, "run_times": {"this_property": ["r²SCAN single point with band energies, 4 runs (5 atoms, 432 k-points): from 23 s (bands at 80 k-points) to 45 s (bands at 320 k-points) on 4 vCPUs (Intel Xeon), summing to 2.2 min.", "r²SCAN single point with band energies (5 atoms, 432 k-points, bands at 468 k-points): 6 s on 16 vCPUs (Intel Xeon).", "BoltzTraP2, band interpolation and Boltzmann transport, 3 runs (5 atoms, 4 bands): from 7 s (80 irreducible k-points) to 9 s (468 irreducible k-points) on 4 vCPUs (Intel Xeon), summing to 23 s.", "Together these used 12 vCPU-minutes."]}}